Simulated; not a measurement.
{"formula": "C24H32Br2N4O6", "space_group": "P-1", "property": "electric field gradients and quadrupole couplings", "method": {"name": "r²SCAN+rVV10", "program": "dft", "known_error": "In our tests on 74 crystals, 83 quadrupole couplings of various elements lay typically 10% from the measured ones, and within 25% four times in five, though small ones can be far off."}, "notes": ["The gradients are for atoms at rest. Vzz is the tensor's principal value of largest size. A coupling is the size of eQVzz/h, for the isotope's tabulated quadrupole moment Q (Stone, IAEA, INDC(NDS)-0833, 2021). A site's number counts its element's sites in the structure's order.", "Our tests had no ²H, and no ¹⁴N in a molecule. Where water or a CH₃, NH₃ or NH₄ group turns, a measured coupling is an average, and can be far smaller.", "The remaining notes are on the crystal's structure and ground state.", "In a crystal of molecules, the gap in r²SCAN+rVV10 was typically 35 to 45% narrower than by G₀W₀ in our tests."], "caution": "Some of these results are doubtful; see the notes after them.", "values": {"sites": {"C1": {"Vzz_1e21_V_per_m2": 0.63, "asymmetry": 0.23}, "C2": {"Vzz_1e21_V_per_m2": -0.39, "asymmetry": 0.35}, "C3": {"Vzz_1e21_V_per_m2": 0.77, "asymmetry": 0.48}, "C4": {"Vzz_1e21_V_per_m2": 3.76, "asymmetry": 0.77}, "C5": {"Vzz_1e21_V_per_m2": 2.46, "asymmetry": 0.78}, "C6": {"Vzz_1e21_V_per_m2": -2.25, "asymmetry": 0.7}, "C7": {"Vzz_1e21_V_per_m2": 0.69, "asymmetry": 0.66}, "C8": {"Vzz_1e21_V_per_m2": -3.02, "asymmetry": 0.91}, "C9": {"Vzz_1e21_V_per_m2": 0.76, "asymmetry": 0.14}, "C10": {"Vzz_1e21_V_per_m2": 2.74, "asymmetry": 0.58}, "C11": {"Vzz_1e21_V_per_m2": 4.04, "asymmetry": 0.82}, "C12": {"Vzz_1e21_V_per_m2": 3.4, "asymmetry": 0.2}, "H1": {"Vzz_1e21_V_per_m2": 2.86, "asymmetry": 0.03, "isotope": "2H", "quadrupole_coupling_size_MHz": 0.198, "highest_NQR_line_MHz": 0.15}, "H2": {"Vzz_1e21_V_per_m2": 2.8, "asymmetry": 0.09, "isotope": "2H", "quadrupole_coupling_size_MHz": 0.194, "highest_NQR_line_MHz": 0.149}, "H3": {"Vzz_1e21_V_per_m2": 2.73, "asymmetry": 0.24, "isotope": "2H", "quadrupole_coupling_size_MHz": 0.189, "highest_NQR_line_MHz": 0.153}, "H4": {"Vzz_1e21_V_per_m2": 2.73, "asymmetry": 0.05, "isotope": "2H", "quadrupole_coupling_size_MHz": 0.189, "highest_NQR_line_MHz": 0.144}, "H5": {"Vzz_1e21_V_per_m2": 2.72, "asymmetry": 0.02, "isotope": "2H", "quadrupole_coupling_size_MHz": 0.188, "highest_NQR_line_MHz": 0.142}, "H6": {"Vzz_1e21_V_per_m2": 2.86, "asymmetry": 0.02, "isotope": "2H", "quadrupole_coupling_size_MHz": 0.198, "highest_NQR_line_MHz": 0.149}, "H7": {"Vzz_1e21_V_per_m2": 2.67, "asymmetry": 0.02, "isotope": "2H", "quadrupole_coupling_size_MHz": 0.184, "highest_NQR_line_MHz": 0.139}, "H8": {"Vzz_1e21_V_per_m2": 2.72, "asymmetry": 0.03, "isotope": "2H", "quadrupole_coupling_size_MHz": 0.188, "highest_NQR_line_MHz": 0.143}, "H9": {"Vzz_1e21_V_per_m2": 2.83, "asymmetry": 0.03, "isotope": "2H", "quadrupole_coupling_size_MHz": 0.196, "highest_NQR_line_MHz": 0.149}, "H10": {"Vzz_1e21_V_per_m2": 2.74, "asymmetry": 0.03, "isotope": "2H", "quadrupole_coupling_size_MHz": 0.19, "highest_NQR_line_MHz": 0.144}, "H11": {"Vzz_1e21_V_per_m2": 2.08, "asymmetry": 0.19, "isotope": "2H", "quadrupole_coupling_size_MHz": 0.144, "highest_NQR_line_MHz": 0.115}, "H12": {"Vzz_1e21_V_per_m2": 2.66, "asymmetry": 0.04, "isotope": "2H", "quadrupole_coupling_size_MHz": 0.184, "highest_NQR_line_MHz": 0.14}, "H13": {"Vzz_1e21_V_per_m2": 2.77, "asymmetry": 0.03, "isotope": "2H", "quadrupole_coupling_size_MHz": 0.191, "highest_NQR_line_MHz": 0.145}, "H14": {"Vzz_1e21_V_per_m2": 2.86, "asymmetry": 0.04, "isotope": "2H", "quadrupole_coupling_size_MHz": 0.198, "highest_NQR_line_MHz": 0.15}, "H15": {"Vzz_1e21_V_per_m2": 2.69, "asymmetry": 0.04, "isotope": "2H", "quadrupole_coupling_size_MHz": 0.186, "highest_NQR_line_MHz": 0.141}, "H16": {"Vzz_1e21_V_per_m2": 2.72, "asymmetry": 0.03, "isotope": "2H", "quadrupole_coupling_size_MHz": 0.188, "highest_NQR_line_MHz": 0.143}, "O1": {"Vzz_1e21_V_per_m2": -15.9, "asymmetry": 0.02, "isotope": "17O", "quadrupole_coupling_size_MHz": 9.85, "highest_NQR_line_MHz": 2.95}, "O2": {"Vzz_1e21_V_per_m2": 12.5, "asymmetry": 0.21, "isotope": "17O", "quadrupole_coupling_size_MHz": 7.71, "highest_NQR_line_MHz": 2.29}, "O3": {"Vzz_1e21_V_per_m2": -14.2, "asymmetry": 0.14, "isotope": "17O", "quadrupole_coupling_size_MHz": 8.79, "highest_NQR_line_MHz": 2.63}, "N1": {"Vzz_1e21_V_per_m2": -6.41, "asymmetry": 0.54, "isotope": "14N", "quadrupole_coupling_size_MHz": 3.17, "highest_NQR_line_MHz": 2.8}, "N2": {"Vzz_1e21_V_per_m2": -7.19, "asymmetry": 0.12, "isotope": "14N", "quadrupole_coupling_size_MHz": 3.56, "highest_NQR_line_MHz": 2.77}, "Br": {"Vzz_1e21_V_per_m2": 76.0, "asymmetry": 0.09, "Vzz_axis": "towards a neighbouring C", "isotope": "79Br", "quadrupole_coupling_size_MHz": 567, "highest_NQR_line_MHz": 284}}}, "structure": {"cell": {"a": 5.247, "b": 8.42, "c": 14.782, "alpha": 100.27, "beta": 92.75, "gamma": 103.33}, "sites": [["C", "2i", 0.0038, 0.2998, 0.4446], ["C", "2i", 0.0467, 0.9199, 0.988], ["C", "2i", 0.0819, 0.864, 0.6232], ["C", "2i", 0.0947, 0.0209, 0.387], ["C", "2i", 0.1389, 0.494, 0.213], ["C", "2i", 0.1519, 0.7483, 0.306], ["C", "2i", 0.2412, 0.9038, 0.0634], ["C", "2i", 0.3463, 0.4728, 0.2668], ["C", "2i", 0.3449, 0.7482, 0.0432], ["C", "2i", 0.3637, 0.7357, 0.3636], ["C", "2i", 0.4414, 0.2495, 0.8846], ["C", "2i", 0.4612, 0.5958, 0.3429], ["H", "2i", 0.0072, 0.7204, 0.4848], ["H", "2i", 0.0449, 0.401, 0.1529], ["H", "2i", 0.1184, 0.1296, 0.7297], ["H", "2i", 0.0863, 0.8453, 0.6946], ["H", "2i", 0.1236, 0.1875, 0.024], ["H", "2i", 0.1241, 0.6188, 0.5666], ["H", "2i", 0.1366, 0.9175, 0.9223], ["H", "2i", 0.1512, 0.9085, 0.1288], ["H", "2i", 0.206, 0.3634, 0.4376], ["H", "2i", 0.1897, 0.6345, 0.0399], ["H", "2i", 0.1969, 0.3681, 0.8469], ["H", "2i", 0.2829, 0.928, 0.6138], ["H", "2i", 0.4082, 0.0124, 0.0749], ["H", "2i", 0.3757, 0.4175, 0.6137], ["H", "2i", 0.4243, 0.7326, 0.9757], ["H", "2i", 0.447, 0.8321, 0.423], ["O", "2i", 0.2723, 0.0497, 0.4485], ["O", "2i", 0.3359, 0.3788, 0.8999], ["O", "2i", 0.3704, 0.1358, 0.8175], ["N", "2i", 0.0336, 0.8797, 0.319], ["N", "2i", 0.0442, 0.6292, 0.232], ["Br", "2i", 0.4654, 0.2759, 0.2375]], "relaxed_in": "r²SCAN+rVV10", "starting_structure": "a measured one from the Crystallography Open Database"}, "ground_state": {"method": "r²SCAN+rVV10", "program": "dft", "energy_above_hull_meV_per_atom": 177, "magnetic_order": "none"}, "notes_on_the_results": {"notes": ["By Löwdin's projections, Br's p orbital along the axis of Vzz holds 1.18 electrons, and the two across it 1.94 each on average. These counts move charge from anions to cations, so they compare only between sites with like neighbours, and to about 0.03 electron. In our tests such counts followed large changes of a gradient, but not always those of about 10%.", "Where the asymmetry is near 1, Vzz's sign and axis say little.", "The remaining notes are on the crystal's structure and ground state.", "Its volume ends 6% smaller than in the measured structure from which it began. The calculation leaves out thermal and zero-point expansion."]}, "run_times": {"this_property": ["r²SCAN+rVV10 single point with electric field gradients (68 atoms, 80 k-points): 38 s on 16 vCPUs (Intel Xeon).", "r²SCAN+rVV10 single point (68 atoms, 80 k-points): 58 s on 16 vCPUs (Intel Xeon).", "Together these used 26 vCPU-minutes."]}}